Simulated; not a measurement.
{"subject": "A step of wet etching: the Si–N bond of Si(NHSiH₃)(OH)₂–NHSiH₃, attacked in water by H₃O⁺ (hydrolysis), with 3 further water molecules", "context": "The cluster is a free molecule that stands for one site of silicon nitride, with no lattice to hold it. The etchant is met in acid baths. Clusters and etchants are crossed systematically, so this needn't be a workable etch, and one step's rate isn't a film's etch rate.", "cluster_smiles": "O[Si:1](O)(N[SiH3])[NH:2][SiH3]", "etchant_smiles": "[OH3+:3]", "numbered_atoms": "1 is the centre, 2 leaves it, and 3 or an atom like it attacks. Protons on N, O, S and halogens are free to move, so the names are of the starting forms.", "total_charge": 1, "method": {"search": "A learned potential (OrbMol-v2), with a correction for the solvent that we fitted to DFT, searched at random for the complexes, intermediates and saddles, with protons passing directly or by way of the other molecules. It kept only paths on which the named etchant breaks the named bond, though a water may bind the centre too, and which leave the cluster's other bonds whole. So an attack by another of the molecules, on another bond or on a capping group may be faster. Most of that search ran on a quicker network that we taught to copy the potential, which then refined the lowest. All structures are closed shells, so no path by way of radicals, or of the solid's own electrons and holes, was searched.", "structures_and_vibrations": "B3LYP-D4 in PySCF, in a C-PCM continuum of water with SMD's radii (but at least 2 Å for metals), then converged the lowest candidates, followed each saddle downhill to both its ends by relaxations in short steps, and gave the vibrations, by differences of its forces. Its basis is def2-SVP on H to F, and def2-TZVP on heavier atoms without the main groups' f functions, with diffuse functions on N, chalcogens and halogens. Every structure, vibration and energy here is from DFT or beyond. ", "energies": "Final energies are single points by PySCF, in the def2-TZVPD basis with density fitting, in SMD's continuum of water at 25 °C, with SMD18's radii for Br and I and at least 2 Å for each metal. Elements past Kr have def2's scalar-relativistic core potentials, and there is no other relativity, no spin–orbit coupling and no counterpoise correction. The second continuum is C-PCM, with 1.2 times the van der Waals radii (1.32 Å for H, and at least 2.4 Å for metals) and no surface tensions. The values in a vacuum are on the same structures. There most ions with two or more negative charges don't bind their last electrons, which only the basis holds in. CCSD(T) is a composite estimate of its basis limit in a vacuum, with ωB97M-V's solvation energy added: Hartree–Fock in quadruple zeta, MP2's correlation extrapolated from triple and quadruple zeta (both by PySCF), and Psi4's DLPNO-CCSD(T) less its local MP2 in triple zeta, with its normal cut-offs, but for a tight one on pairs and looser ones on triples. The bases are jun-cc-pV(n+d)Z for H, B to F and Al to Cl, cc-pwCVnZ for the d block, and aug-cc-pwCVnZ less its highest diffuse shell for the heavier p block, with core potentials from Cu on. The d block's outer cores and the heavier p block's d shells are correlated, and other cores are frozen. On 14 small reactions of ours, the local approximation was 0.014 eV (0.6% of their mean size) from canonical CCSD(T) on average, and at most 0.04 eV (3%), and bound every complex a little too weakly.", "charges_and_bond_orders": "Charges, Wiberg's bond orders (both in intrinsic atomic orbitals) and frontier levels are ωB97M-V's in SMD. Atoms are numbered by their lines in that point's own structure, and angles are in degrees.", "free_energies": "A free energy adds to each method's energy the zero-point and thermal terms of a rigid rotor and harmonic oscillator, with Grimme's free-rotor entropy for soft modes, at 1 mol/L. Each state is the lowest arrangement that was found for it, with no symmetry number or entropy of conformers, so values are for one bond. Changes of conformer and of hydrogen bonds, the moves of protons away from an intermediate's centre or within the reactants' and products' complexes, and a metal's uptake of water are all taken to be fast.", "barriers_and_rates": "The barrier is the largest rise in free energy along the path, from the separate reactants, their complex, or any intermediate that is reached before that rise's top. B3LYP-D4, with estimated thermal terms, judges which minima off the path are so reached. But where such a minimum seemed deep enough to raise the barrier, and its way in lay within about 30 kJ/mol of that top, ωB97M-V at 25 °C settles it for all methods. Every method's barrier is along the path that is lowest by ωB97M-V, which needn't be its own lowest. Rates are Eyring's, with no tunnelling or recrossing. The continuum is that of pure water at 25 °C at every temperature, which is a rough stand-in for a hot or concentrated bath, and its own entropy is counted in the energy. Bringing molecules together costs a gas's entropy here, so a barrier from the separate reactants probably grows too fast with temperature, by roughly 15 kJ/mol in 100 K, and these rates give no reliable activation energy."}, "known_errors": "These calculations missed their check against measurements, in every method. On 31 measured rates of molecules in water, ωB97M-V's barriers are 13 kJ/mol (17%) off on average, which is over a hundredfold in rate. It orders 49 of 53 clearly different pairs of molecules' rates rightly, but its differences are about as far off as the measured ones are large. Against 19 etch rates of Si, Ge and their compounds, each taken as one site's barrier, it's 27 kJ/mol (30%) off, and orders only 16 of 21 clear pairs rightly, so it doesn't predict selectivities. Its 22 activation energies are 30 kJ/mol (51%) too low on average. No molecule tested an oxidation, fluoride's attack on Si, or any bond of Si or Ge but Si–O, and nothing tested HfO₂, ZrO₂, a low-k film or any III–V compound but AlN. For Si–N bonds, ωB97M-V's barriers are 38 kJ/mol (40%) too low on average against six etch rates of silicon nitride, and they wrongly make it faster than silica in dilute HF. Water's own path also runs in such a bath, so a barrier above water's doesn't mean that this etchant slows the step. In our own tests, three new searches in place of the one, with an earlier and less thorough way of following them up, moved 102 barriers by 4 kJ/mol (6%) on average, 13 of them by over 10, and by at most 26. Converging and vibrating the structures again in a triple-zeta basis on every atom moved 21 smaller cases' barriers by 1.2 kJ/mol (1.4%) on average, and by at most 4. The forces leave out the grid's response. Adding it, on a finer grid, moved 34 structures' free energies by 0.3 kJ/mol on average (0.4% of a typical barrier), and by at most 3.", "separate_reactants": {"about": "The zero of every level is the cluster alone at 1 mol/L, and the etchant together with its waters at 1 mol/L, each in the continuum.", "cluster": {"centre": "Si2", "centre's_charge": 1.86, "centre's_neighbours": [{"atoms": "Si2–N6", "group": "NH(Si), which leaves", "length_ang": 1.708, "bond_order": 0.78, "charge": -1.21, "hydrogen_bonds_accepted": 0}, {"atoms": "Si2–O1", "group": "OH", "length_ang": 1.65, "bond_order": 0.75, "charge": -0.91, "hydrogen_bonds_accepted": 0, "angle_from_the_leaving_atom": 104}, {"atoms": "Si2–O3", "group": "OH", "length_ang": 1.652, "bond_order": 0.73, "charge": -0.91, "hydrogen_bonds_accepted": 0, "angle_from_the_leaving_atom": 115}, {"atoms": "Si2–N4", "group": "NH(Si)", "length_ang": 1.708, "bond_order": 0.77, "charge": -1.21, "hydrogen_bonds_accepted": 0, "angle_from_the_leaving_atom": 110}], "highest_filled_eV": -9.76, "lowest_empty_eV": 0.717}, "etchant_with_its_waters": {"molecules": "H₃O⁺ + 3 H₂O", "highest_filled_eV": -12.24, "imaginary_modes_counted_as_real_per_cm": ["30i"]}}, "mechanism": "associative: the centre takes a new group, and the bond breaks afterwards", "lowest_path_found": [{"point": "the reactants' complex", "molecules": "Si₃H₁₁N₂O₂⁺ + 4 H₂O", "free_energy_at_25_C_kJ_per_mol": {"ωB97M-V": 23.1, "PBE0-D3(BJ)": 16.9, "r²SCAN-D4": 18.5, "LC-ωPBE-D3(BJ)": 24.4, "ωB97M-V in C-PCM": 15.9}, "energy_without_thermal_terms_by_ωB97M-V_kJ_per_mol": -53.9, "centre": "Si2", "centre's_charge": 1.87, "centre's_neighbours": [{"atoms": "Si2–N6", "group": "NH₂(Si), which leaves", "length_ang": 1.852, "bond_order": 0.52, "charge": -0.97, "hydrogen_bonds_accepted": 0}, {"atoms": "Si2–O1", "group": "OH", "length_ang": 1.616, "bond_order": 0.81, "charge": -0.92, "hydrogen_bonds_accepted": 0, "angle_from_the_leaving_atom": 103}, {"atoms": "Si2–O3", "group": "OH", "length_ang": 1.612, "bond_order": 0.83, "charge": -0.92, "hydrogen_bonds_accepted": 0, "angle_from_the_leaving_atom": 105}, {"atoms": "Si2–N4", "group": "NH(Si)", "length_ang": 1.687, "bond_order": 0.83, "charge": -1.2, "hydrogen_bonds_accepted": 0, "angle_from_the_leaving_atom": 109}]}, {"point": "saddle 1", "what": "Between the two ends of its descents, Si2–O9 forms.", "unstable_mode_per_cm": "100i", "that_mode_mostly_changes": ["Si2–O9"], "free_energy_at_25_C_kJ_per_mol": {"ωB97M-V": 43.1, "PBE0-D3(BJ)": 48.6, "r²SCAN-D4": 45.4, "LC-ωPBE-D3(BJ)": 48.2, "ωB97M-V in C-PCM": 37.1}, "energy_without_thermal_terms_by_ωB97M-V_kJ_per_mol": -35.9, "centre": "Si2", "centre's_charge": 1.83, "centre's_neighbours": [{"atoms": "Si2–N6", "group": "NH₂(Si), which leaves", "length_ang": 1.904, "bond_order": 0.48, "charge": -0.94, "hydrogen_bonds_accepted": 0}, {"atoms": "Si2–O1", "group": "OH", "length_ang": 1.62, "bond_order": 0.8, "charge": -0.92, "hydrogen_bonds_accepted": 0, "angle_from_the_leaving_atom": 95}, {"atoms": "Si2–O3", "group": "OH", "length_ang": 1.627, "bond_order": 0.8, "charge": -0.91, "hydrogen_bonds_accepted": 0, "angle_from_the_leaving_atom": 94}, {"atoms": "Si2–N4", "group": "NH(Si)", "length_ang": 1.71, "bond_order": 0.76, "charge": -1.2, "hydrogen_bonds_accepted": 0, "angle_from_the_leaving_atom": 97}, {"atoms": "Si2–O9", "group": "OH₂", "length_ang": 2.334, "bond_order": 0.2, "charge": -0.72, "hydrogen_bonds_accepted": 0, "angle_from_the_leaving_atom": 179}]}, {"point": "intermediate 1", "what": "an adduct", "molecules": "Si₃H₁₃N₂O₃⁺ + 3 H₂O", "free_energy_at_25_C_kJ_per_mol": {"ωB97M-V": 30.7, "PBE0-D3(BJ)": 32.9, "r²SCAN-D4": 30.1, "LC-ωPBE-D3(BJ)": 30.3, "ωB97M-V in C-PCM": 29.2}, "energy_without_thermal_terms_by_ωB97M-V_kJ_per_mol": -56.9, "centre": "Si2", "centre's_charge": 1.81, "centre's_neighbours": [{"atoms": "Si2–N6", "group": "NH₂(Si), which leaves", "length_ang": 1.96, "bond_order": 0.44, "charge": -0.93, "hydrogen_bonds_accepted": 0}, {"atoms": "Si2–O1", "group": "OH", "length_ang": 1.654, "bond_order": 0.74, "charge": -0.9, "hydrogen_bonds_accepted": 0, "angle_from_the_leaving_atom": 87}, {"atoms": "Si2–O3", "group": "OH", "length_ang": 1.659, "bond_order": 0.74, "charge": -0.9, "hydrogen_bonds_accepted": 0, "angle_from_the_leaving_atom": 88}, {"atoms": "Si2–N4", "group": "NH(Si)", "length_ang": 1.736, "bond_order": 0.74, "charge": -1.18, "hydrogen_bonds_accepted": 1, "angle_from_the_leaving_atom": 93}, {"atoms": "Si2–O10", "group": "OH₂", "length_ang": 1.89, "bond_order": 0.42, "charge": -0.7, "hydrogen_bonds_accepted": 0, "angle_from_the_leaving_atom": 178}]}, {"point": "saddle 2", "what": "Between the two ends of its descents, H28 moves from O10 to O8.", "unstable_mode_per_cm": "501i", "that_mode_mostly_changes": ["O10–H28", "O8–H28"], "free_energy_at_25_C_kJ_per_mol": {"ωB97M-V": 31.4, "PBE0-D3(BJ)": 28.4, "r²SCAN-D4": 23.4, "LC-ωPBE-D3(BJ)": 28.7, "ωB97M-V in C-PCM": 32.2}, "energy_without_thermal_terms_by_ωB97M-V_kJ_per_mol": -44.4, "note": "By ωB97M-V, with the thermal terms, it lies under a neighbouring minimum, and so is no barrier from that side.", "centre": "Si2", "centre's_charge": 1.81, "centre's_neighbours": [{"atoms": "Si2–N6", "group": "NH₂(Si), which leaves", "length_ang": 1.991, "bond_order": 0.42, "charge": -0.93, "hydrogen_bonds_accepted": 0}, {"atoms": "Si2–O1", "group": "OH", "length_ang": 1.667, "bond_order": 0.71, "charge": -0.9, "hydrogen_bonds_accepted": 0, "angle_from_the_leaving_atom": 86}, {"atoms": "Si2–O3", "group": "OH", "length_ang": 1.678, "bond_order": 0.67, "charge": -0.88, "hydrogen_bonds_accepted": 1, "angle_from_the_leaving_atom": 86}, {"atoms": "Si2–N4", "group": "NH(Si)", "length_ang": 1.721, "bond_order": 0.78, "charge": -1.19, "hydrogen_bonds_accepted": 0, "angle_from_the_leaving_atom": 91}, {"atoms": "Si2–O10", "group": "OH", "length_ang": 1.819, "bond_order": 0.48, "charge": -0.77, "hydrogen_bonds_accepted": 1, "angle_from_the_leaving_atom": 176}], "other_changing_bonds": [{"atoms": "O8–H28", "length_ang": 1.197, "bond_order": 0.43}, {"atoms": "O10–H28", "length_ang": 1.212, "bond_order": 0.41}], "other_imaginary_modes_counted_as_real_per_cm": ["16i"]}, {"point": "intermediate 2", "what": "an adduct", "molecules": "Si₃H₁₂N₂O₃ + H₃O⁺ + 2 H₂O", "free_energy_at_25_C_kJ_per_mol": {"ωB97M-V": 46.7, "PBE0-D3(BJ)": 42.6, "r²SCAN-D4": 37.5, "LC-ωPBE-D3(BJ)": 44.9, "ωB97M-V in C-PCM": 48.2}, "energy_without_thermal_terms_by_ωB97M-V_kJ_per_mol": -48.4, "note": "It's the same molecule as intermediate 3, but for its conformer and any protons away from the centre, with a like group named as the one that leaves. So no saddle need be crossed between them.", "centre": "Si2", "centre's_charge": 1.8, "centre's_neighbours": [{"atoms": "Si2–N6", "group": "NH₂(Si), which leaves", "length_ang": 2.027, "bond_order": 0.4, "charge": -0.93, "hydrogen_bonds_accepted": 0}, {"atoms": "Si2–O1", "group": "OH", "length_ang": 1.669, "bond_order": 0.73, "charge": -0.9, "hydrogen_bonds_accepted": 0, "angle_from_the_leaving_atom": 85}, {"atoms": "Si2–O3", "group": "OH", "length_ang": 1.689, "bond_order": 0.67, "charge": -0.87, "hydrogen_bonds_accepted": 1, "angle_from_the_leaving_atom": 83}, {"atoms": "Si2–N4", "group": "NH(Si)", "length_ang": 1.766, "bond_order": 0.69, "charge": -1.15, "hydrogen_bonds_accepted": 1, "angle_from_the_leaving_atom": 90}, {"atoms": "Si2–O10", "group": "OH", "length_ang": 1.744, "bond_order": 0.59, "charge": -0.88, "hydrogen_bonds_accepted": 1, "angle_from_the_leaving_atom": 178}]}, {"point": "intermediate 3", "what": "an adduct", "molecules": "Si₃H₁₂N₂O₃ + H₃O⁺ + 2 H₂O", "free_energy_at_25_C_kJ_per_mol": {"ωB97M-V": 46.5, "PBE0-D3(BJ)": 42.7, "r²SCAN-D4": 37.4, "LC-ωPBE-D3(BJ)": 45.1, "ωB97M-V in C-PCM": 47.9}, "energy_without_thermal_terms_by_ωB97M-V_kJ_per_mol": -48.2, "note": "It's the same molecule as intermediate 2, but for its conformer and any protons away from the centre, with a like group named as the one that leaves. So no saddle need be crossed between them.", "centre": "Si2", "centre's_charge": 1.8, "centre's_neighbours": [{"atoms": "Si2–N6", "group": "NH(Si), which leaves", "length_ang": 1.766, "bond_order": 0.69, "charge": -1.15, "hydrogen_bonds_accepted": 1}, {"atoms": "Si2–O1", "group": "OH", "length_ang": 1.669, "bond_order": 0.73, "charge": -0.9, "hydrogen_bonds_accepted": 0, "angle_from_the_leaving_atom": 120}, {"atoms": "Si2–O3", "group": "OH", "length_ang": 1.744, "bond_order": 0.59, "charge": -0.88, "hydrogen_bonds_accepted": 1, "angle_from_the_leaving_atom": 90}, {"atoms": "Si2–N4", "group": "NH₂(Si)", "length_ang": 2.026, "bond_order": 0.4, "charge": -0.93, "hydrogen_bonds_accepted": 0, "angle_from_the_leaving_atom": 90}, {"atoms": "Si2–O10", "group": "OH", "length_ang": 1.689, "bond_order": 0.67, "charge": -0.87, "hydrogen_bonds_accepted": 1, "angle_from_the_leaving_atom": 119}]}, {"point": "saddle 3", "what": "Between the two ends of its descents, H27 moves from O9 to N6.", "unstable_mode_per_cm": "923i", "that_mode_mostly_changes": ["N6–H27", "O9–H27"], "free_energy_at_25_C_kJ_per_mol": {"ωB97M-V": 45.2, "PBE0-D3(BJ)": 39.4, "r²SCAN-D4": 33.5, "LC-ωPBE-D3(BJ)": 41.6, "ωB97M-V in C-PCM": 43.9}, "energy_without_thermal_terms_by_ωB97M-V_kJ_per_mol": -42.0, "note": "By ωB97M-V, with the thermal terms, it lies under a neighbouring minimum, and so is no barrier from that side.", "centre": "Si2", "centre's_charge": 1.81, "centre's_neighbours": [{"atoms": "Si2–N6", "group": "NH(Si), which leaves", "length_ang": 1.802, "bond_order": 0.62, "charge": -1.07, "hydrogen_bonds_accepted": 1}, {"atoms": "Si2–O1", "group": "OH", "length_ang": 1.663, "bond_order": 0.74, "charge": -0.9, "hydrogen_bonds_accepted": 0, "angle_from_the_leaving_atom": 119}, {"atoms": "Si2–O3", "group": "OH", "length_ang": 1.735, "bond_order": 0.6, "charge": -0.88, "hydrogen_bonds_accepted": 1, "angle_from_the_leaving_atom": 89}, {"atoms": "Si2–N4", "group": "NH₂(Si)", "length_ang": 2.012, "bond_order": 0.41, "charge": -0.93, "hydrogen_bonds_accepted": 0, "angle_from_the_leaving_atom": 89}, {"atoms": "Si2–O10", "group": "OH", "length_ang": 1.681, "bond_order": 0.69, "charge": -0.87, "hydrogen_bonds_accepted": 1, "angle_from_the_leaving_atom": 117}], "other_changing_bonds": [{"atoms": "N6–H27", "length_ang": 1.337, "bond_order": 0.39}, {"atoms": "O9–H27", "length_ang": 1.194, "bond_order": 0.45}]}, {"point": "intermediate 4", "what": "an adduct", "molecules": "Si₃H₁₃N₂O₃⁺ + 3 H₂O", "free_energy_at_25_C_kJ_per_mol": {"ωB97M-V": -6.7, "PBE0-D3(BJ)": -0.9, "r²SCAN-D4": -5.8, "LC-ωPBE-D3(BJ)": -5.1, "ωB97M-V in C-PCM": -13.3}, "energy_without_thermal_terms_by_ωB97M-V_kJ_per_mol": -93.5, "centre": "Si2", "centre's_charge": 1.83, "centre's_neighbours": [{"atoms": "Si2–N6", "group": "NH₂(Si), which leaves", "length_ang": 1.991, "bond_order": 0.44, "charge": -0.93, "hydrogen_bonds_accepted": 0}, {"atoms": "Si2–O1", "group": "OH", "length_ang": 1.65, "bond_order": 0.73, "charge": -0.92, "hydrogen_bonds_accepted": 0, "angle_from_the_leaving_atom": 87}, {"atoms": "Si2–O3", "group": "OH", "length_ang": 1.656, "bond_order": 0.74, "charge": -0.9, "hydrogen_bonds_accepted": 0, "angle_from_the_leaving_atom": 92}, {"atoms": "Si2–N4", "group": "NH₂(Si)", "length_ang": 1.969, "bond_order": 0.44, "charge": -0.93, "hydrogen_bonds_accepted": 0, "angle_from_the_leaving_atom": 179}, {"atoms": "Si2–O9", "group": "OH", "length_ang": 1.656, "bond_order": 0.71, "charge": -0.89, "hydrogen_bonds_accepted": 1, "angle_from_the_leaving_atom": 92}]}, {"point": "held point 1", "what": "No lower saddle was found for this part, in which Si2–N6 breaks. In its place this is the structure relaxed with Si2–N6 held apart, from which DFT falls to the bonded side when it's let go.", "force_left_on_that_bond_eV_per_ang": 0.07, "free_energy_at_25_C_kJ_per_mol": {"ωB97M-V": 11.8, "PBE0-D3(BJ)": 15.2, "r²SCAN-D4": 9.4, "LC-ωPBE-D3(BJ)": 16.0, "ωB97M-V in C-PCM": 8.3}, "energy_without_thermal_terms_by_ωB97M-V_kJ_per_mol": -58.4, "centre": "Si2", "centre's_charge": 1.91, "centre's_neighbours": [{"atoms": "Si2–N6", "group": "NH₂(Si), which leaves", "length_ang": 3.418, "bond_order": 0, "charge": -1.03, "hydrogen_bonds_accepted": 0}, {"atoms": "Si2–O1", "group": "OH", "length_ang": 1.609, "bond_order": 0.81, "charge": -0.93, "hydrogen_bonds_accepted": 0, "angle_from_the_leaving_atom": 78}, {"atoms": "Si2–O3", "group": "OH", "length_ang": 1.606, "bond_order": 0.83, "charge": -0.92, "hydrogen_bonds_accepted": 0, "angle_from_the_leaving_atom": 81}, {"atoms": "Si2–N4", "group": "NH₂(Si)", "length_ang": 1.851, "bond_order": 0.52, "charge": -0.95, "hydrogen_bonds_accepted": 0, "angle_from_the_leaving_atom": 178}, {"atoms": "Si2–O8", "group": "OH", "length_ang": 1.614, "bond_order": 0.8, "charge": -0.92, "hydrogen_bonds_accepted": 0, "angle_from_the_leaving_atom": 76}]}, {"point": "the products' complex", "molecules": "Si₂H₇NO₃ + SiH₆N⁺ + 3 H₂O", "free_energy_at_25_C_kJ_per_mol": {"ωB97M-V": -27.1, "PBE0-D3(BJ)": -29.4, "r²SCAN-D4": -31.0, "LC-ωPBE-D3(BJ)": -24.8, "ωB97M-V in C-PCM": -32.9}, "energy_without_thermal_terms_by_ωB97M-V_kJ_per_mol": -102.8, "centre": "Si2", "centre's_charge": 1.89, "centre's_neighbours": [{"atoms": "Si2–N6", "group": "NH₃(Si), which leaves", "length_ang": 3.751, "bond_order": 0, "charge": -0.78, "hydrogen_bonds_accepted": 0}, {"atoms": "Si2–O1", "group": "OH", "length_ang": 1.642, "bond_order": 0.76, "charge": -0.91, "hydrogen_bonds_accepted": 0}, {"atoms": "Si2–O3", "group": "OH", "length_ang": 1.645, "bond_order": 0.73, "charge": -0.9, "hydrogen_bonds_accepted": 1}, {"atoms": "Si2–N4", "group": "NH(Si)", "length_ang": 1.703, "bond_order": 0.79, "charge": -1.21, "hydrogen_bonds_accepted": 0}, {"atoms": "Si2–O8", "group": "OH", "length_ang": 1.644, "bond_order": 0.73, "charge": -0.91, "hydrogen_bonds_accepted": 1}]}], "barrier": {"at_25_C_kJ_per_mol": {"ωB97M-V": 46.5, "PBE0-D3(BJ)": 48.6, "r²SCAN-D4": 45.4, "LC-ωPBE-D3(BJ)": 48.2, "ωB97M-V in C-PCM": 47.9}, "range_over_the_methods_kJ_per_mol": 3.2, "that_range_as_percent_of_ωB97M-V's_barrier": 7, "by_ωB97M-V_it_runs": "from the separate reactants to intermediate 3", "its_parts_by_ωB97M-V_kJ_per_mol": {"energy_in_a_vacuum": -92.0, "the_continuum": 43.8, "zero_point_energy": 27.8, "thermal_enthalpy": -10.1, "minus_T_times_entropy": 77.0}, "the_same_rise_by_the_structures'_B3LYP-D4_kJ_per_mol": 58.6}, "rates": [{"celsius": 25, "barrier_by_ωB97M-V_kJ_per_mol": 46.5, "log10_of_the_rate_per_second_with_1_mol_per_L_of_etchant": {"ωB97M-V": 4.7, "PBE0-D3(BJ)": 4.3, "r²SCAN-D4": 4.8, "LC-ωPBE-D3(BJ)": 4.4, "ωB97M-V in C-PCM": 4.4}, "log10_of_the_dilute_rate_constant_from_the_separate_reactants_by_ωB97M-V_L_per_mol_s": 4.7}, {"celsius": 80, "barrier_by_ωB97M-V_kJ_per_mol": 59.7, "log10_of_the_rate_per_second_with_1_mol_per_L_of_etchant": {"ωB97M-V": 4.0, "PBE0-D3(BJ)": 4.0, "r²SCAN-D4": 4.5, "LC-ωPBE-D3(BJ)": 4.1, "ωB97M-V in C-PCM": 3.8}}, {"celsius": 160, "barrier_by_ωB97M-V_kJ_per_mol": 78.9, "log10_of_the_rate_per_second_with_1_mol_per_L_of_etchant": {"ωB97M-V": 3.4, "PBE0-D3(BJ)": 3.8, "r²SCAN-D4": 4.2, "LC-ωPBE-D3(BJ)": 3.6, "ωB97M-V in C-PCM": 3.3}}], "another_path": {"mechanism": "associative: the centre takes a new group, and the bond breaks afterwards", "points": ["the reactants' complex", "saddle 1", "intermediate 1", "saddle 2", "intermediate 2", {"point": "saddle 4", "what": "Between the two ends of its descents, Si2–N6 breaks.", "unstable_mode_per_cm": "151i", "that_mode_mostly_changes": ["Si2–N6"], "free_energy_at_25_C_kJ_per_mol": {"ωB97M-V": 47.9, "PBE0-D3(BJ)": 46.1, "r²SCAN-D4": 40.3, "LC-ωPBE-D3(BJ)": 50.6, "ωB97M-V in C-PCM": 49.1}, "energy_without_thermal_terms_by_ωB97M-V_kJ_per_mol": -35.1, "centre": "Si2", "centre's_charge": 1.85, "centre's_neighbours": [{"atoms": "Si2–N6", "group": "NH₂(Si), which leaves", "length_ang": 2.5, "bond_order": 0.19, "charge": -0.98, "hydrogen_bonds_accepted": 0}, {"atoms": "Si2–O1", "group": "OH", "length_ang": 1.643, "bond_order": 0.77, "charge": -0.89, "hydrogen_bonds_accepted": 0, "angle_from_the_leaving_atom": 84}, {"atoms": "Si2–O3", "group": "OH", "length_ang": 1.665, "bond_order": 0.7, "charge": -0.86, "hydrogen_bonds_accepted": 1, "angle_from_the_leaving_atom": 77}, {"atoms": "Si2–N4", "group": "NH(Si)", "length_ang": 1.742, "bond_order": 0.72, "charge": -1.16, "hydrogen_bonds_accepted": 1, "angle_from_the_leaving_atom": 83}, {"atoms": "Si2–O10", "group": "OH", "length_ang": 1.688, "bond_order": 0.65, "charge": -0.88, "hydrogen_bonds_accepted": 1, "angle_from_the_leaving_atom": 176}]}, "the products' complex"], "barrier_at_25_C_kJ_per_mol": {"ωB97M-V": 47.9, "PBE0-D3(BJ)": 48.6, "r²SCAN-D4": 45.4, "LC-ωPBE-D3(BJ)": 50.6, "ωB97M-V in C-PCM": 49.1}}, "net_reaction": {"about": "That bond's reaction with the neutral reagent, between separate molecules in the continuum with no explicit water, each at 1 mol/L but for water, which is pure. Against eight measured equilibria, ωB97M-V's net reactions are 28 kJ/mol (109%) too favourable for the four in which HF replaces a borate's OH, and 6 (47%) off on average for the rest.", "smiles": "O + O[Si](O)(N[SiH3])N[SiH3] >> N[SiH3] + O[Si](O)(O)N[SiH3]", "free_energy_at_25_C_kJ_per_mol": {"ωB97M-V": -35.9, "PBE0-D3(BJ)": -32.6, "r²SCAN-D4": -39.0, "LC-ωPBE-D3(BJ)": -30.7, "CCSD(T)": -35.3, "ωB97M-V in C-PCM": -40.0}, "energy_without_thermal_terms_by_ωB97M-V_kJ_per_mol": -22.2}, "other_saddles_or_held_points": {"about": "These are the structures' own B3LYP-D4 energies, with no thermal terms, above the reactants' complex. None is on the paths above.", "list": [{"between": ["intermediate 4", "intermediate 2"], "is_a_saddle": true, "energy_kJ_per_mol": 34.0, "changing_bonds_ang": ["N–H 1.34", "O–H 1.20"]}, {"between": ["intermediate 3", "an adduct"], "is_a_saddle": true, "energy_kJ_per_mol": 35.4, "changing_bonds_ang": ["O–H 1.24", "O–H 1.18"]}, {"between": ["the reactants' complex", "an adduct"], "is_a_saddle": true, "energy_kJ_per_mol": 44.2, "changing_bonds_ang": ["Si–O 2.29"]}]}, "starts_in_the_search": 10141, "series": ["Si(OH)–NHSiH₃, with OH or NHSiH₃ on the centre, in which what changes is the number of NHSiH₃ groups on the centre", "Si(NHSiH₃)(OH)₂–NHSiH₃ with each etchant"], "structures_ang": {"the separate cluster": ["O 1.106 1.674 -1.715", "Si 0.167 0.816 -0.665", "O -0.962 1.800 0.033", "N 0.983 0.200 0.704", "Si 0.586 0.372 2.384", "N -0.464 -0.460 -1.607", "Si -0.858 -2.058 -1.063", "H 1.444 2.533 -1.421", "H -1.684 2.144 -0.513", "H 1.817 -0.357 0.514", "H -0.804 -0.066 2.664", "H 0.715 1.774 2.861", "H 1.528 -0.479 3.150", "H -0.614 -0.278 -2.601", "H -1.700 -2.701 -2.101", "H 0.344 -2.906 -0.843", "H -1.604 -2.008 0.219"], "the reactants' complex": ["O -0.870 -0.210 -1.487", "Si -1.146 0.181 0.057", "O -0.891 -0.931 1.197", "N -2.695 0.825 0.236", "Si -3.732 0.897 1.634", "N 0.103 1.506 0.391", "Si 0.239 2.886 -0.807", "O 1.445 -2.185 1.317", "O 1.630 -0.889 -2.106", "O 1.508 -3.458 -1.064", "O 2.525 0.084 0.284", "H 0.046 -0.465 -1.794", "H -0.020 -1.412 1.293", "H -3.095 1.224 -0.617", "H -2.886 0.952 2.849", "H -4.568 2.117 1.533", "H -4.629 -0.283 1.736", "H 1.053 1.050 0.456", "H 1.003 2.350 -1.946", "H -1.138 3.265 -1.174", "H 0.953 3.970 -0.107", "H 1.671 -2.736 2.082", "H 1.473 -2.775 0.516", "H -0.069 1.884 1.335", "H 2.025 -0.579 -2.935", "H 2.136 -0.461 -1.373", "H 0.660 -3.863 -1.305", "H 1.547 -2.619 -1.579", "H 2.334 -0.736 0.800", "H 3.388 0.411 0.581"], "saddle 1": ["O 0.987 -0.452 -1.042", "Si 0.424 0.653 0.000", "O -0.947 1.472 -0.311", "N 1.053 0.601 1.589", "Si 1.602 -0.745 2.533", "N 1.544 2.052 -0.641", "Si 3.312 1.928 -0.200", "O -2.799 -1.966 -1.060", "O -0.936 -1.082 0.768", "O -3.547 0.613 -0.530", "O -0.283 -2.600 -1.985", "H 0.487 -1.265 -1.327", "H -1.846 1.070 -0.285", "H 1.045 1.496 2.084", "H 2.743 -0.294 3.370", "H 2.047 -1.824 1.623", "H 0.564 -1.290 3.448", "H 1.177 2.953 -0.301", "H 3.691 0.507 -0.246", "H 4.043 2.716 -1.214", "H 3.452 2.516 1.143", "H -3.228 -1.081 -0.987", "H -3.457 -2.615 -0.768", "H 1.432 2.105 -1.662", "H -1.453 -0.797 1.537", "H -1.596 -1.485 0.153", "H -4.101 0.684 0.264", "H -3.980 1.179 -1.189", "H -1.237 -2.435 -1.812", "H -0.194 -2.615 -2.950"], "intermediate 1": ["O 0.689 -1.863 -0.321", "Si -0.284 -0.530 -0.420", "O -1.932 -0.707 -0.353", "N 0.371 1.063 -0.635", "Si 1.601 1.784 0.375", "N -0.387 -0.865 -2.349", "Si 1.160 -1.330 -3.180", "O -2.011 2.656 0.193", "O -1.876 1.282 2.542", "O -0.143 -0.264 1.446", "O 1.067 -2.381 2.440", "H 0.984 -2.180 0.554", "H -2.357 -0.597 0.509", "H 0.404 1.417 -1.592", "H 2.281 2.807 -0.459", "H 2.605 0.792 0.832", "H 1.028 2.455 1.566", "H -1.072 -1.622 -2.478", "H 2.255 -0.558 -2.565", "H 1.001 -0.960 -4.603", "H 1.326 -2.785 -3.031", "H -0.822 -0.058 -2.815", "H -1.762 3.592 0.238", "H -1.220 2.200 -0.172", "H -2.724 0.851 2.730", "H -2.041 1.866 1.756", "H 1.884 -2.264 2.951", "H 0.220 -0.998 2.013", "H -0.830 0.300 1.952", "H 0.584 -3.102 2.874"], "saddle 2": ["O -2.316 1.245 -0.519", "Si -0.864 0.573 -0.050", "O -0.733 -1.098 0.034", "N 0.424 1.544 0.551", "Si 1.787 2.199 -0.297", "N -1.679 0.457 1.762", "Si -3.372 -0.182 1.837", "O 1.385 -0.989 -2.686", "O 1.478 -1.965 1.444", "O -0.189 0.569 -1.739", "O 2.976 -1.818 -0.821", "H -2.477 1.369 -1.465", "H -0.569 -1.564 -0.799", "H 0.416 1.781 1.542", "H 1.390 3.084 -1.422", "H 2.692 1.158 -0.846", "H 2.551 3.006 0.688", "H -1.670 1.392 2.189", "H -3.528 -0.823 3.162", "H -3.569 -1.173 0.765", "H -4.282 0.971 1.712", "H 0.916 -1.762 -3.042", "H 2.006 -1.329 -1.948", "H -1.059 -0.107 2.356", "H 1.353 -2.869 1.772", "H 0.616 -1.714 1.039", "H -0.403 1.281 -2.361", "H 0.595 -0.217 -2.225", "H 3.647 -1.133 -0.673", "H 2.479 -1.887 0.037"], "intermediate 2": ["O 1.293 -2.210 -0.585", "Si 0.435 -0.858 -0.115", "O -1.252 -0.936 -0.062", "N 1.226 0.719 -0.045", "Si 2.632 0.964 0.986", "N 0.117 -0.595 -2.099", "Si -1.061 -1.718 -2.886", "O -0.735 2.267 1.057", "O -2.672 1.407 -0.385", "O 0.653 -1.041 1.606", "O -0.784 0.733 3.091", "H 1.725 -2.698 0.131", "H -1.603 -1.146 0.817", "H 1.356 1.187 -0.943", "H 2.236 1.349 2.359", "H 3.395 2.085 0.382", "H 3.511 -0.229 1.048", "H -0.206 0.368 -2.258", "H -1.018 -3.028 -2.213", "H -0.649 -1.858 -4.301", "H -2.392 -1.088 -2.801", "H 1.029 -0.649 -2.566", "H -0.832 1.757 1.952", "H 0.035 1.769 0.599", "H -2.687 1.752 -1.292", "H -1.563 2.042 0.488", "H -0.226 0.030 2.662", "H 0.582 -1.934 1.972", "H -2.274 0.506 -0.447", "H -0.268 1.053 3.848"], "intermediate 3": ["O 2.355 -1.187 -0.087", "Si 0.844 -0.479 -0.110", "O 0.003 -1.773 -0.922", "N 1.760 1.076 0.811", "Si 2.854 2.088 -0.212", "N -0.241 -0.645 1.274", "Si -0.745 -2.239 1.826", "O -2.568 -1.152 -1.597", "O -2.524 0.514 0.332", "O 0.497 0.686 -1.282", "O -1.372 2.608 -0.587", "H 2.400 -2.090 -0.433", "H 0.462 -2.221 -1.646", "H 1.043 1.690 1.216", "H 3.457 1.253 -1.265", "H 3.908 2.625 0.679", "H 2.043 3.188 -0.767", "H -0.034 -0.039 2.069", "H 0.327 -3.255 1.696", "H -1.950 -2.705 1.104", "H -1.084 -2.088 3.264", "H 0.054 0.327 -2.066", "H -3.162 -1.907 -1.461", "H -1.652 -1.494 -1.418", "H -2.194 1.412 -0.047", "H -2.684 -0.118 -0.471", "H -1.694 0.107 0.775", "H -0.609 2.085 -0.929", "H 2.273 0.699 1.617", "H -1.767 3.036 -1.363"], "saddle 3": ["O 2.321 -1.187 -0.020", "Si 0.831 -0.460 -0.146", "O -0.001 -1.764 -0.930", "N 1.712 1.094 0.780", "Si 2.870 2.065 -0.218", "N -0.331 -0.593 1.226", "Si -0.747 -2.230 1.814", "O -2.606 -1.200 -1.647", "O -2.477 0.464 0.401", "O 0.498 0.687 -1.329", "O -1.331 2.663 -0.540", "H 2.376 -2.098 -0.344", "H 0.459 -2.228 -1.645", "H 0.988 1.732 1.133", "H 3.469 1.202 -1.251", "H 3.914 2.568 0.702", "H 2.107 3.185 -0.800", "H -0.089 -0.003 2.028", "H 0.406 -3.148 1.700", "H -1.911 -2.746 1.068", "H -1.107 -2.060 3.241", "H 0.046 0.330 -2.109", "H -3.181 -1.969 -1.518", "H -1.689 -1.521 -1.457", "H -2.195 1.358 0.041", "H -2.696 -0.107 -0.398", "H -1.471 -0.028 0.814", "H -0.607 2.127 -0.934", "H 2.183 0.736 1.620", "H -1.742 3.131 -1.283"], "intermediate 4": ["O -1.579 0.946 -0.550", "Si -0.449 -0.191 -0.943", "O -0.593 -1.063 -2.344", "N -1.443 -1.645 -0.064", "Si -0.491 -3.117 0.389", "N 0.560 1.261 -1.859", "Si 0.683 2.816 -0.933", "O 3.128 0.774 -0.283", "O 0.791 -0.482 0.115", "O 0.155 0.164 2.776", "O -2.457 0.325 1.958", "H -2.057 0.824 0.306", "H -0.177 -0.745 -3.157", "H -2.218 -1.904 -0.686", "H -1.455 -4.237 0.479", "H 0.127 -2.863 1.702", "H 0.503 -3.379 -0.667", "H 0.095 1.460 -2.754", "H -0.519 3.606 -1.256", "H 0.781 2.510 0.504", "H 1.896 3.514 -1.409", "H -1.586 0.343 2.426", "H 3.501 1.154 0.529", "H 3.831 0.211 -0.642", "H -1.908 -1.271 0.778", "H 1.679 -0.060 -0.014", "H 0.320 -0.609 3.338", "H 0.461 -0.106 1.881", "H 1.499 0.933 -2.119", "H -3.077 0.834 2.501"], "held point 1": ["O 0.575 -0.768 -1.244", "Si 0.981 -0.640 0.307", "O 0.441 -1.817 1.258", "N 2.791 -1.026 0.307", "Si 3.921 0.301 -0.300", "N -2.334 0.192 0.357", "Si -3.019 -0.881 -0.800", "O 0.956 0.846 0.937", "O -0.261 2.913 -0.269", "O -1.832 -1.857 2.633", "O -0.228 1.361 -2.566", "H 0.262 0.028 -1.773", "H -0.433 -1.804 1.740", "H 3.076 -1.294 1.262", "H 3.232 0.926 -1.442", "H 4.108 1.214 0.839", "H 5.166 -0.384 -0.693", "H -2.502 1.193 0.275", "H -2.719 -0.366 -2.160", "H -2.413 -2.222 -0.614", "H -4.500 -1.057 -0.720", "H -2.314 -0.095 1.335", "H 0.486 1.609 0.508", "H 2.942 -1.885 -0.245", "H -1.130 3.142 0.100", "H 0.246 3.741 -0.265", "H -2.397 -2.605 2.381", "H -1.650 -1.990 3.577", "H -1.130 1.213 -2.891", "H -0.323 2.011 -1.832"], "the products' complex": ["O 2.993 0.034 -1.214", "Si 1.504 0.570 -0.776", "O 0.557 -0.235 -1.855", "N 1.294 2.259 -0.821", "Si 0.917 3.363 0.468", "N -1.696 0.193 1.144", "Si -2.344 -1.434 1.680", "O 1.130 0.172 0.774", "O -2.069 0.509 -1.663", "O 0.452 -2.973 -1.230", "O 1.232 -2.414 1.338", "H 3.763 0.391 -0.746", "H -0.398 0.021 -1.872", "H 1.418 2.697 -1.735", "H 1.947 3.343 1.538", "H 0.852 4.722 -0.119", "H -0.387 3.043 1.103", "H -1.971 0.411 0.158", "H -1.760 -1.687 3.009", "H -3.810 -1.282 1.717", "H -1.891 -2.386 0.652", "H 1.079 -3.466 -1.781", "H -2.020 0.974 1.731", "H -0.649 0.225 1.148", "H -2.274 1.390 -2.017", "H -2.719 -0.087 -2.069", "H 0.995 -2.748 0.436", "H 0.489 -2.050 -1.566", "H 2.115 -2.769 1.521", "H 1.248 -0.785 1.049"], "saddle 4": ["O 0.676 -2.412 0.891", "Si 0.169 -0.873 0.619", "O -1.365 -0.690 -0.001", "N 1.324 0.368 0.219", "Si 2.574 0.846 1.371", "N 0.447 -1.466 -1.793", "Si -0.868 -2.445 -2.454", "O -0.304 2.583 0.015", "O -1.219 2.143 2.362", "O -0.055 -0.375 2.216", "O -2.013 1.512 -1.544", "H 0.927 -2.985 0.155", "H -2.041 -0.534 0.678", "H 1.696 0.330 -0.730", "H 3.666 1.447 0.569", "H 3.102 -0.309 2.136", "H 2.047 1.854 2.317", "H 0.501 -0.561 -2.271", "H -1.236 -3.480 -1.463", "H -0.449 -3.125 -3.708", "H -2.009 -1.554 -2.746", "H 1.370 -1.896 -1.906", "H -0.726 2.543 0.957", "H 0.370 1.822 0.033", "H -0.823 2.688 3.060", "H -1.020 2.268 -0.661", "H -1.846 0.611 -1.181", "H -0.334 -1.035 2.867", "H -0.820 1.244 2.468", "H -1.742 1.477 -2.475"]}, "run_times": ["search by a learned potential (OrbMol-v2) plus a model of solvation (30 atoms): 924 s on 32 vCPUs (AMD EPYC).", "convergence of saddles, with the descents to their ends, by B3LYP-D4 in C-PCM water, in PySCF, 9 runs (30 atoms): 335 to 818 s each on 8 vCPUs (AMD EPYC).", "relaxation of the lowest candidates by B3LYP-D4 in C-PCM water, in PySCF, 7 runs (17 to 30 atoms): 159 to 615 s each on 8 vCPUs (AMD EPYC, Intel Xeon).", "vibrations by B3LYP-D4 in C-PCM water, in PySCF, 11 runs (30 atoms): 546 to 812 s each on 32 vCPUs (AMD EPYC).", "def2-TZVPD single points in PySCF, in four functionals in SMD water, and in ωB97M-V also in C-PCM and a vacuum, 18 runs (3 to 30 atoms): 18 to 1,298 s each on 4 vCPUs (AMD EPYC, Intel Xeon).", "search by a learned potential (OrbMol-v2) plus a model of solvation, 4 runs (13 to 17 atoms): 116 to 310 s each on 16 vCPUs (AMD EPYC, Intel Xeon).", "vibrations by B3LYP-D4 in C-PCM water, in PySCF (17 atoms): 153 s on 16 vCPUs (AMD EPYC).", "relaxation of the lowest candidates by B3LYP-D4 in C-PCM water, in PySCF, 4 runs (3 to 13 atoms): 17 to 172 s each on 4 vCPUs (AMD EPYC).", "vibrations by B3LYP-D4 in C-PCM water, in PySCF, 4 runs (3 to 13 atoms): 7 to 272 s each on 4 vCPUs (AMD EPYC, Intel Xeon).", "search by a learned potential (OrbMol-v2) plus a model of solvation, 2 runs (3 to 7 atoms): 10 to 22 s each on 4 vCPUs (AMD EPYC)."]}